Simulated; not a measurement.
{"fragment": "CHCHCCCH", "formula": "C5H3", "face": "CoSi₂(110)", "about": "Part of a network of reactions for the thermal atomic layer deposition of CoSi2 on itself. The slab was cut from the crystal at rev-vdW-DF2's lattice (a = 5.349 Å), and is 7.6 Å thick, with its lowest 60% of atoms held and Co and Si outermost. In rev-vdW-DF2 its surface energy is 16% above that of the lowest face that was tried, (111), at chemical potentials midway between those of the film's equilibria with its two neighbouring solids. In rev-vdW-DF2's tests of this slab with Cl, CO and an adatom, a finer k-mesh than the energies' moved an energy of adsorption by up to 0.03 eV (1.8%), a wider cell (where the site was the same) by 0.02 eV (1.3%), and more held layers by 0.03 eV (1.8%), where the percentages are of those energies' mean size.", "method": "Plane-wave PAW DFT. rev-vdW-DF2 made the structures and vibrations, from starts that learned potentials proposed, and r²SCAN+rVV10, optB88-vdW and RPBE are single points on those structures. optB88-vdW is close kin to rev-vdW-DF2, so their agreement shows little, and RPBE has no dispersion, so it binds large fragments too weakly. A star marks what is adsorbed. Each fragment is alone in its cell on a clean face, where a film that grows is crowded and rough. Energies are electronic, with no zero-point energy unless they say so. The slab is Co30Si60, with its lowest 54 atoms held, in a cell of 1.21 nm² by 25 Å, with a dipole correction. Its k-mesh is 2×2 shifted for structures and 3×3 shifted for energies, which are extrapolated from a Gaussian smearing of 0.2 eV. Each energy had a search for lower electronic states. rev-vdW-DF2's also tested for a magnet, and the other methods have spin only where it found one. Free molecules and solids were relaxed in rev-vdW-DF2 too, in cells and meshes of their own, and each method has one cutoff for them and the slab. Atoms count as bonded within 1.22 times the sum of their covalent radii plus 0.1 Å, and hollows of different stacking aren't told apart. Wavenumbers are with the slab held still, so by the reduced mass the stretch of a bond to one of its atoms is too low, by up to about half where that atom is much the lighter.", "search": "The learned potential PET-MAD relaxed 112 starts, which were made by docking it at random sites. It then tried 96 changes to the lowest. Another learned potential relaxed 144 more starts. DFT relaxed 5 of the proposed structures.", "known_errors": ["Against 9 binding energies of H, O and small molecules on Ru, Rh and Ir, derived from measurements, the mean absolute error was 0.33 eV (29% of the mean size) in rev-vdW-DF2, 0.49 (43%) in r²SCAN+rVV10, 0.33 (29%) in optB88-vdW and 0.29 (25%) in RPBE. In rev-vdW-DF2, all of them were too strong. RPBE's error is mostly that of NH₃ and two alkanes, which it binds too weakly or not at all. In rev-vdW-DF2, 7 differences between them of over 0.2 eV (0.61 on average) were 25% off, and 100% had the right sign. So rev-vdW-DF2 missed our pass mark (0.2 eV and 25%, with differences under 50% off and 85% right in sign). Trends between faces are barely tested. No measured case had a halogen, a precursor or a large ligand, or was on Mo or a compound.", "A random 75 early fragments were searched again, about three times as hard and from another seed. In rev-vdW-DF2 that found a state over 0.1 eV lower (3% of a mean formation energy) in 6 of them, by at most 0.8 eV. The larger ones among them had had about 50 to 65 starts on PET-MAD, where later ones have 112."], "first_starts_that_became_something_else_on_PET-MAD": {"cyclo[C(CCH)CHCH]*": 4, "CHCHCCHC*": 2, "cyclo[C(CH)CCHCH]*": 2, "CHCHCC* + CH*": 1}, "formation_energy_eV": {"reaction": "5 CH4(g) → CHCHCCCH* + 8.5 H2(g)", "rev-vdW-DF2": 6.06, "r²SCAN+rVV10": 6.73, "optB88-vdW": 5.93, "RPBE": 7.61, "range": "1.68 eV, 26% of their mean size (0.80 eV without RPBE)", "signs": "agree"}, "in_rev-vdW-DF2": {"bonded": "C to 1 Co and 1 Si (×2); C to 1 Co; C to 2 Si", "bonds_to_the_slab_Å": {"C1–Si(s)": [1.87], "C1–Co(s)": [2.06], "C3–Si(s)": [1.92], "C3–Co(s)": [2.0], "C4–Co(s)": [1.97], "C7–Si(s)": [1.94, 1.97]}, "own_bonds_Å": {"C1–H2": 1.1, "C1–C3": 1.44, "C3–C4": 1.39, "C4–C5": 1.34, "C5–H6": 1.1, "C5–C7": 1.48, "C7–H8": 1.1}, "bader_charge_e": -2.75, "bader_charges_e": {"C1": -0.82, "H2": 0.07, "C3": -0.66, "C4": -0.3, "C5": 0.03, "H6": 0.05, "C7": -1.16, "H8": 0.05}, "work_function_eV": {"clean": 5.09, "with_it": 4.72}, "d_band_centre_of_the_bonded_atoms_when_clean_eV": -1.17, "largest_move_of_a_slab_atom_Å": 0.63, "wavenumbers_cm-1": "206 259 344 354 377 451 466 508 565 626 672 748 770 837 932 1046 1096 1129 1184 1284 1682 2989 3017 3034", "poses_and_their_eV_above_it_on_the_structures_mesh": [["C to 1 Co and 1 Si (×2); C to 1 Co; C to 2 Si", 0.0], ["C to 1 Co and 1 Si (×3); C to 1 Si; C to 1 Co", 0.02], ["C to 1 Co and 1 Si (×3); C to 1 Co", 0.14], ["C to 1 Co and 1 Si (×3); C to 1 Si; C to 1 Co", 0.15], ["C to 1 Co and 1 Si (×3); C to 1 Co", 0.55]], "structure_Å": "C1 0.00 0.00 1.28; H2 0.75 -0.35 2.01; C3 -1.37 -0.44 1.34; C4 -1.63 -1.79 1.56; C5 -2.35 -2.80 2.07; H6 -2.99 -2.66 2.95; C7 -2.25 -4.11 1.40; H8 -2.21 -4.99 2.05; Co(s) -0.39 -1.60 0.04; Si(s) 0.26 1.46 0.15; Si(s) -2.57 0.55 0.22; Si(s) -3.61 -4.35 -0.01; Si(s) -0.89 -3.84 0.05"}, "doubts": ["Some of these results are doubtful; see the notes after them."], "notes_on_the_results": {"doubts": ["It moves distant atoms of the slab by up to 0.44 Å, so its energy may include a change of the face itself."]}, "run_times": ["a search for a fragment's poses with the learned potential PET-MAD (98 atoms): 875 s on 16 vCPUs (AMD EPYC).", "relaxations with a learned potential, and not DFT (98 atoms): 26 s on one shared H100.", "rev-vdW-DF2 relaxation of a slab, 6 runs (90 to 98 atoms): 25 to 161 s each on 16 vCPUs (AMD EPYC, Intel Xeon).", "rev-vdW-DF2 single point on a slab, with a search for lower electronic states, 4 runs (90 to 98 atoms): 59 to 470 s each on 16 vCPUs (AMD EPYC, Intel Xeon).", "r²SCAN+rVV10 single point on a slab, with a search for lower electronic states, 2 runs (90 to 98 atoms): 132 to 481 s each on 16 vCPUs (AMD EPYC, Intel Xeon).", "optB88-vdW single point on a slab, with a search for lower electronic states, 2 runs (90 to 98 atoms): 150 to 154 s each on 16 vCPUs (Intel Xeon).", "RPBE single point on a slab, with a search for lower electronic states, 2 runs (90 to 98 atoms): 38 to 66 s each on 16 vCPUs (AMD EPYC).", "rev-vdW-DF2 force constants of an adsorbate by finite differences in the DFT code, 2 runs (98 atoms): 322 to 627 s each on 16 vCPUs (AMD EPYC)."]}